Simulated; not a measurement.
{"film": "amorphous In–Ga–Zn oxide (In:Ga:Zn = 1:2:1)", "defect": "two H in an oxygen vacancy", "method": "Plane-wave PAW DFT in VASP 6.6.1, with the potentials In_d, Ga_d_GW, Zn, O and H, at 450 eV, in a periodic amorphous cell of about 72 metal atoms, made self-consistent at the one k-point (¼, ¼, ¼). Each run begins with a rough one in PBEsol, which in a charged cell gives a BRMIX warning, as it starts from neutral atoms. Every run is a single point at a structure that r²SCAN relaxed in our DFT code, in a cell that a learned potential had quenched. A defect's structure is a minimum from a search about one site. It needn't be the lowest there, nor its charge the stable one. The cell has one defect for about 100 O, and a uniform background cancels any charge. Its O are matched to the perfect film's by the least movement, which also names any vacant site, and a distance from the defect is from the nearest of that site and its H. r²SCAN and LAK are meta-GGAs, and HSE06 is a screened hybrid. A quadrupole coupling, as NMR sees it, is C_Q = eQV_zz/h, where V_zz is the largest principal value in size of the electric field gradient at the nucleus, with the atoms at rest and no spin. η is that tensor's asymmetry, from 0 to 1, and near 1 the sign of C_Q means little. Q is 2.85783 for ²H, −25.58 for ¹⁷O, 772 for ¹¹⁵In, 107 for ⁷¹Ga and 122 for ⁶⁷Zn, in mb (Pyykkö, Mol. Phys. 116, 1328, 2018), the last good to 8%. The cores are frozen, so their polarisation is left out. The atoms described are any H, any hydroxyl's O, the nearest metal to any H on metal and, where electrons are trapped, the nearby metal or pair of metals whose spheres gain most s electrons in r²SCAN. Beside an H, those must also match the metals that hold the electrons in our DFT code. If that leaves no O or no metal, the most changed one is added, which is that within 4 Å whose 1s level the defect moves most, up or down. In, Ga and Zn count as bonded to O within 2.65, 2.35 and 2.5 Å, and to H within 2.45, 2.2 and 2.25, and H to O within 1.3.", "film's_making": "The film is modelled by 8 cubic, periodic and stoichiometric cells of 171 atoms, with no surface and no hydrogen of their own. A learned potential cooled each from a melt, at 10 K/ps from 1,900 to 700 K, at no pressure. r²SCAN relaxed the cells to zero pressure, though a cube keeps a shear stress of about 1 GPa, and aged them: it put a vacancy (neutral, and +2) or a proton at each O, or a hydride beside each metal atom, relaxed, undid that and relaxed again, and kept any form that was over 0.04 eV lower with no O–O or metal–metal bond. A wider search can still find lower ones. A sputtered or ALD film isn't made so, and its structure may differ.", "known_errors": "Against PySCF's r²SCAN with all electrons in 11 small molecules, the gradients at In, Ga and Zn were on average 10 to 12% too small with the usual potentials, and 2 to 4% with semicore ones, which free the next s and p shells. With either they were about 4% too small at O, and 3% too large at H. In four cells of amorphous InGaZnO₄, semicore potentials raised In's by 10%, Ga's by 9% and Zn's by 4%. No value here is corrected for that. In five defects' cells with the usual potentials, a cutoff of 600 eV or four k-points moved an element's in r²SCAN by under 1% on average. No larger cell was tried, and no second code has repeated a film.", "lab_check": "Against seven measured couplings of Zn, Ga and O in crystalline oxides and hydroxides, r²SCAN's median miss was 20%, which misses our bar of 15%, LAK's 20% and HSE06's 18%. r²SCAN's were 20 to 26% too small at three Ga, 43% at the one Zn, and up to 17% too large at three O. With semicore potentials, which we tried afterwards, its median miss was 18%. We found none at In or H, or in a film.", "series": "Quadrupole couplings: pairs of H in oxygen vacancies in amorphous In–Ga–Zn oxide (In:Ga:Zn = 1:2:1)", "cell": {"name": "cell 6, site 161", "atoms_with_no_defect": "In18 Ga36 Zn18 O99", "side_Å": 13.02, "film's_density_g/cm³": 5.66}, "charge": "+2", "hydrogen_is": "one H on metal and a hydroxyl", "metals_about_the_vacant_site_in_the_perfect_film": "InGaZn", "atoms_within_4_Å_of_the_defect_or_described_below,_by_their_numbers_in_this_cell,_xyz_in_Å": "the vacant site: 0.59 0.09 -0.11; H 170: 0.00 0.00 0.00; H 171: 2.06 3.70 0.33; O 143: 1.22 3.16 0.34; O 101: 3.24 4.83 0.41; Ga 32: -1.19 0.93 -0.70; Zn 59: 0.22 -0.58 1.66; Ga 18: 0.74 2.65 2.04; Ga 45: 3.37 4.66 2.19; O 105: 2.53 3.00 2.74; In 3: -0.23 4.02 -0.93; O 139: 4.71 2.66 0.02; In 15: 3.42 -0.16 -0.59; O 96: -0.20 2.12 -2.06; O 79: 0.68 0.96 2.69; In 10: 2.74 6.23 -1.01; O 74: -2.94 0.30 0.05; O 84: 1.15 5.31 -1.99; Ga 35: 4.04 2.73 -1.68; O 102: -1.86 0.13 -2.35; O 80: 2.73 1.40 -1.76; O 85: -1.45 -1.36 2.26; O 78: -1.52 2.60 0.17; O 72: 2.55 -1.85 -1.40; O 142: 1.44 -2.04 2.08; O 92: 3.30 -0.02 1.53; O 166: 3.79 4.48 -2.25; Ga 37: 1.28 1.45 -2.98; Zn 68: 5.31 4.49 0.28; O 86: 2.35 5.63 3.30; O 161: -0.21 -2.37 -2.66; O 104: -0.87 5.73 0.63; Ga 20: 1.53 -1.93 -2.95; O 94: 1.12 -0.25 -3.67; O 90: -0.58 3.54 2.89; Ga 47: 3.51 1.37 2.84; Zn 62: -3.16 -1.07 -1.65; O 88: 5.22 4.68 2.36; Ga 40: 3.24 -1.75 2.22", "nuclei": [{"nucleus": "²H of atom 170", "is": "an H on metal", "neighbours_(and_how_many_O_each_metal_has)": "Ga at 1.67 Å (4 O), Zn at 1.77 Å (3 O); nearest O at 2.93 and 2.95 Å", "C_Q_MHz": {"r²SCAN": 0.069, "LAK": 0.072, "HSE06": 0.072}, "η": {"r²SCAN": 0.26, "LAK": 0.26, "HSE06": 0.27}}, {"nucleus": "²H of atom 171", "is": "a hydroxyl's H", "neighbours_(and_how_many_O_each_metal_has)": "nearest O at 1.002 and 1.64 Å; its O has Ga at 1.84 Å (4 O), In at 2.11 Å (6 O)", "C_Q_MHz": {"r²SCAN": 0.185, "LAK": 0.182, "HSE06": 0.185}, "η": {"r²SCAN": 0.13, "LAK": 0.14, "HSE06": 0.13}}, {"nucleus": "¹⁷O of atom 143", "is": "a hydroxyl's O", "neighbours_(and_how_many_O_each_metal_has)": "Ga at 1.84 Å (4 O), In at 2.11 Å (6 O); H at 1.002 Å", "from_the_defect_Å": 1.0, "in_the_perfect_film": "Ga at 1.86 Å (4 O), Ga at 1.87 Å (4 O), In at 2.08 Å (6 O)", "moved_from_there_Å": 0.5, "in_the_perfect_film_in_r²SCAN": {"C_Q_MHz": 4.73, "η": 0.07}, "C_Q_MHz": {"r²SCAN": 5.54, "LAK": 5.3, "HSE06": 5.74}, "η": {"r²SCAN": 0.85, "LAK": 0.96, "HSE06": 0.8}}, {"nucleus": "⁷¹Ga of atom 32", "is": "the nearest metal to an H on metal", "neighbours": "O at 1.91, 1.95, 2.00 and 2.06 Å; H at 1.67 Å; nearest metal Zn at 2.90 Å", "from_the_defect_Å": 1.67, "in_the_perfect_film": "O at 1.85, 1.92, 1.94, 2.05 and 2.14 Å; nearest metal Zn at 2.89 Å", "moved_from_there_Å": 0.27, "in_the_perfect_film_in_r²SCAN": {"C_Q_MHz": 17.0, "η": 0.46}, "C_Q_MHz": {"r²SCAN": -9.3, "LAK": -9.4, "HSE06": -9.7}, "η": {"r²SCAN": 0.43, "LAK": 0.46, "HSE06": 0.42}}], "other_atoms_within_4_Å": {"columns": "the atom (and its neighbours), its distance from the defect in Å, C_Q in MHz in the perfect film in r²SCAN, the same here in r²SCAN, LAK and HSE06, and η here in r²SCAN", "rows": ["O 101 (InGaZn) 1.64 6.10 -4.14 -3.87 -4.38 0.61", "Zn 59 (3 O and 1 H, was 4 O) 1.77 13.2 14.4 14.5 14.5 0.84", "Ga 18 (4 O) 2.40 -21.5 29.0 29.1 29.9 0.32", "Ga 45 (4 O) 2.47 31.8 -21.6 -21.6 -22.5 0.88", "O 105 (InGa3, was InGa2) 2.55 5.20 3.56 3.40 3.63 0.34", "In 3 (6 O) 2.64 -248 207 205 215 0.86", "O 139 (Ga2Zn) 2.85 -4.12 4.82 4.59 4.94 0.73", "In 15 (4 O, was 5 O) 2.88 185 196 192 209 0.90", "O 96 (InGa2Zn) 2.92 -2.41 -2.56 2.48 -2.67 0.99", "O 79 (GaZn2) 2.93 5.15 4.89 4.61 5.05 0.14", "In 10 (5 O) 2.94 173 159 156 167 0.82", "O 74 (In2GaZn) 2.95 4.37 4.35 4.04 4.59 0.31", "O 84 (In3) 2.96 4.51 4.99 4.62 5.26 0.43", "Ga 35 (4 O) 2.97 13.7 10.8 10.9 11.5 0.76", "O 102 (InGaZn2) 3.00 2.86 2.87 2.66 3.01 0.79", "O 80 (InGa2) 3.01 5.91 6.27 5.78 6.51 0.15", "O 85 (Ga2Zn) 3.01 5.08 5.09 4.79 5.24 0.38", "O 78 (In2GaZn, was In2Ga2) 3.01 2.52 3.23 2.97 3.42 0.68", "O 72 (InGaZn) 3.04 6.19 5.96 5.56 6.14 0.58", "O 142 (Ga2Zn) 3.17 4.85 5.11 4.69 5.35 0.05", "O 92 (InGa2) 3.17 6.94 6.77 6.42 6.95 0.18", "O 166 (In2GaZn) 3.20 -3.49 -3.53 -3.43 -3.63 0.52", "Ga 37 (4 O) 3.26 12.1 14.4 14.4 14.9 0.62", "Zn 68 (4 O) 3.34 15.2 -30.3 -30.5 -31.7 0.72", "O 86 (InGa2) 3.56 -4.65 3.74 -3.49 3.93 0.98", "O 161 (InGa2) 3.56 5.34 5.12 4.76 5.31 0.65", "O 104 (InGaZn2) 3.59 -1.90 2.03 1.84 2.07 0.78", "Ga 20 (4 O) 3.61 10.5 7.7 7.7 7.9 0.96", "O 94 (InGa2) 3.61 -3.80 -3.73 -3.45 -3.91 0.88", "O 90 (Ga2Zn) 3.68 4.93 5.55 5.12 5.75 0.77", "Ga 47 (4 O) 3.72 13.7 -12.7 -12.8 -13.3 0.64", "Zn 62 (4 O) 3.72 41.3 43.9 44.8 44.2 0.47", "O 88 (In2GaZn, was In2Zn) 3.88 4.13 -2.07 -2.07 -2.12 0.86", "Ga 40 (4 O) 3.98 -9.7 -11.5 -11.5 -12.0 0.46"]}, "run_times": ["r²SCAN ground state, with core levels and field gradients, in VASP, 2 runs (171 to 172 atoms): 707 to 1,251 s each on 16 vCPUs (AMD EPYC, Intel Xeon).", "LAK ground state, with core levels and field gradients, in VASP (172 atoms): 873 s on 16 vCPUs (Intel Xeon).", "HSE06 ground state, with core levels and field gradients, in VASP (172 atoms): 3,913 s on 16 vCPUs (AMD EPYC)."]}